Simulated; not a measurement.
{"property": "the formation energy and dipole of a step, from a vicinal face", "crystal": "fcc Al", "terrace": "(111)", "step": "the open step along [11-2]", "vicinal_face": "(132)", "PBEsol_sizes_ang": {"terraces' width": 5.68, "step's period": 4.92, "step's height": 2.32}, "series": ["The open step along [11-2] on Al(111), by the terraces' width", "The open step along [11-2] between (111) terraces, on the (132) faces of fcc crystals, by the crystal"], "method": "Plane-wave PAW DFT in VASP 6.6.1, in r²SCAN+rVV10, PBEsol, RPBE and LDA, with the dataset Al (made for PBE), a cutoff of 400 eV and 0.6 eV of first-order Methfessel–Paxton smearing, from which the energies are extrapolated to none. In rVV10, b is 11.95. PBEsol relaxed the atoms, keeping their symmetry, until no force passed 0.009 eV/Å, with rough real-space projectors and 81 k-points in the whole zone. Each method's energy is a single point on that structure, stretched to the method's own bulk lattice, on 235 k-points in PBEsol and as dense a mesh in the others. Each slab's energy includes a small correction for the truncation of its Ewald sum. The runs have no spin. There is no spin–orbit, zero-point or thermal term. No reconstruction was tried, though some real faces and edges have one.", "definitions": "A vicinal face is a regular staircase of terraces and steps, each one layer high. The step's energy is the face's energy less that of its terraces, for each period or length of step, so it includes the steps' interaction at this spacing. The terraces' part is read from a straight line through the energies of relaxed flat slabs of 6 to 16 layers, whose single points have 1521 k-points, at as many Al atoms for the area projected on the terrace. That fit, and the mean that gives the terrace's work function, weight the thicker slabs more. The dipole is the fall in the work function from the flat terrace's, times the face's area for each period of step and the vacuum's permittivity, and is positive with its positive end outward. Each slab was cut from the bulk crystal with a centre of inversion, so that its two faces are alike, and no atom is held. Lengths are in Å, and atoms are listed from the outermost in. Neighbours are those within 3.41 Å as cut. An atom's move and the mean change in its distances to them are from the slab as cut.", "known_errors": "This method missed our check against 13 measured step energies, some of which are free energies at high temperature. r²SCAN+rVV10's median error was 17% (PBEsol 11%, LDA 14%, RPBE 41%), within our mark of 20%, but only 61% of clearly different pairs came in the right order, where we asked for 80%. Its eight values on Cu, Ag, Pt and Pb were all within 20%, and two on TiN(100) within 31%. On Nb(110) it was five times the measured value, whose surface probably held oxygen. Its dipoles were 28% under the measured one on Cu(111), and 76% under on Pt(111). In PBEsol tests, steps' energies on Cu(111), Cu(100), Ru(0001), Mo(110) and Ir(111) stayed within ±1.5% in slabs 16 to 24 Å thick. Al's were up to 17% higher at 18 Å than at 24 Å with a denser k-mesh and wider smearing, and their dipoles were up to 3.5 times as large, or of the other sign. From 24 to 36 Å, four of Al's then stayed within ±3%, though their dipoles still moved by 10 to 28%. One on Ir(110) varied by ±9% from 18 to 30 Å, one on Pb(100) by ±10% from 18 to 24 Å, and one on Pb(111) by ±13% from 18 to 36 Å. On wide terraces of Cu and Ag, a k-mesh 1.7 times as dense each way moved them by 1 to 3%. Relaxing in each method moved those on Cu, Ru, Mo and TiN(100) by at most 0.5%. None of 13 steps found a lower structure when shaken in a cell twice as long.", "step_energy_meV_per_period": {"r²SCAN+rVV10": 493, "PBEsol": 466, "RPBE": 381, "LDA": 452}, "step_energy_meV_per_ang": {"r²SCAN+rVV10": 101.2, "PBEsol": 94.7, "RPBE": 76.6, "LDA": 92.5}, "changes_in_PBEsol's_energy_per_period_in_numerical_checks": {"a slab about 18 Å thick in place of 24": "+14 meV (3%)", "a k-mesh about 1.25 times as coarse each way": "+0 meV (0%)", "the two flat slabs of the nearest thicknesses in place of the line through all": "-2 meV (0%)"}, "vicinal_face's_surface_energy_J_per_m2": {"r²SCAN+rVV10": 1.277, "PBEsol": 1.142, "RPBE": 0.888, "LDA": 1.145}, "vicinal_face's_work_function_eV": {"r²SCAN+rVV10": 4.26, "PBEsol": 4.18, "RPBE": 4.08, "LDA": 4.29}, "change_in_PBEsol's_dipole_on_the_thinner_slab": "+0.000 debye (0%)", "in_PBEsol": {"missing_neighbours_per_period_beyond_the_terraces'": 4.0, "estimate_from_the_terrace's_energy_and_square_roots_of_neighbour_counts_meV_per_period": 642, "fall_in_the_step's_energy_by_relaxation_meV_per_period": 60, "slab": {"face": "(132)", "atoms": {"Al": 41}, "thickness_in_the_terrace's_layers": 10.3, "cell_ang": [[4.919, 0.0, 0.0], [-1.64, 6.135, 0.0], [0.0, 0.0, 33.5]], "upper_face's_atoms_that_lack_neighbours": ["Al at 1.68 1.68 27.36; 6 neighbours; moved by +0.04 -0.07 -0.12; bonds -2.6%", "Al at 4.13 0.48 26.92; 8 neighbours; moved by +0.03 +0.04 -0.02; bonds -0.7%", "Al at 0.02 5.25 26.38; 9 neighbours; moved by +0.02 -0.01 -0.03; bonds -0.7%", "Al at 2.48 3.96 26.02; 10 neighbours; moved by +0.02 +0.02 +0.14; bonds +0.7%", "Al at -0.01 2.67 25.37; 11 neighbours; moved by -0.01 +0.04 +0.04; bonds +0.0%"]}}, "terrace's_surface_energy_J_per_m2": {"r²SCAN+rVV10": 1.091, "PBEsol": 0.966, "RPBE": 0.746, "LDA": 0.974}, "terrace's_work_function_eV": {"r²SCAN+rVV10": 4.14, "PBEsol": 4.1, "RPBE": 3.98, "LDA": 4.21}, "bulk_lattices_ang": {"r²SCAN+rVV10": {"a": 3.983}, "PBEsol": {"a": 4.016}, "RPBE": {"a": 4.061}, "LDA": {"a": 3.99}}, "run_times": ["r²SCAN+rVV10 fit of a bulk lattice, in VASP (1 atoms): 88 s on 16 vCPUs (AMD EPYC).", "PBEsol fit of a bulk lattice, in VASP (1 atoms): 15 s on 16 vCPUs (AMD EPYC).", "RPBE fit of a bulk lattice, in VASP (1 atoms): 16 s on 16 vCPUs (Intel Xeon).", "LDA fit of a bulk lattice, in VASP (1 atoms): 16 s on 16 vCPUs (AMD EPYC).", "PBEsol relaxation of a slab, in VASP, 2 runs (31 to 41 atoms): 340 to 365 s each on 32 vCPUs (AMD EPYC, Intel Xeon).", "r²SCAN+rVV10 single point of a slab, in VASP (41 atoms): 2,534 s on 32 vCPUs (Intel Xeon).", "PBEsol relaxation of a slab, in VASP, 11 runs (6 to 16 atoms): 80 to 439 s each on 16 vCPUs (AMD EPYC, Intel Xeon).", "r²SCAN+rVV10 single point of a slab, in VASP, 13 runs (6 to 16 atoms): 150 to 784 s each on 16 vCPUs (AMD EPYC, Intel Xeon).", "PBEsol single point of a slab, in VASP, 3 runs (31 to 41 atoms): 468 to 722 s each on 32 vCPUs (Intel Xeon).", "PBEsol single point of a slab, in VASP, 11 runs (6 to 16 atoms): 47 to 409 s each on 16 vCPUs (AMD EPYC, Intel Xeon).", "RPBE single point of a slab, in VASP (41 atoms): 767 s on 32 vCPUs (Intel Xeon).", "RPBE single point of a slab, in VASP, 12 runs (6 to 16 atoms): 39 to 521 s each on 16 vCPUs (AMD EPYC, Intel Xeon).", "LDA single point of a slab, in VASP (41 atoms): 1,012 s on 32 vCPUs (Intel Xeon).", "LDA single point of a slab, in VASP, 11 runs (6 to 16 atoms): 32 to 295 s each on 16 vCPUs (AMD EPYC, Intel Xeon)."]}